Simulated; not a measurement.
{"formula": "Ba3MgNb2O9", "space_group": "P-3m1", "property": "relaxed structure and ground state", "method": {"name": "PBE", "program": "dft", "in_general": "The crystal is relaxed with density functional theory in a plane-wave PAW code, using PBE, a GGA functional, with spin. DFT starts from a learned potential's guess (PET-MAD or PET-OMat) where that lies near the starting structure, and from the starting structure too where the guess goes far. A few collinear magnetic orders are tried wherever a moment survives, and the relaxation keeps the starting symmetry unless such an order lowers it. All this is at 0 K, for perfectly ordered crystals, without zero-point energy, spin–orbit coupling, a Hubbard U or long-range dispersion forces."}, "structure": {"cell": {"a": 5.824, "c": 7.147}, "sites": [["Ba", "1a", 0, 0, 0], ["Ba", "2d", "1/3", "2/3", 0.3317], ["Mg", "1b", 0, 0, 0.5], ["Nb", "2d", "1/3", "2/3", 0.821], ["O", "3e", 0.5, 0, 0], ["O", "6i", 0.172, 0.828, 0.6748]], "relaxed_in": "PBE", "starting_structure": "a measured one from the Crystallography Open Database", "before_relaxation": {"space_group": "P-3m1", "cell": {"a": 5.775, "c": 7.088}, "sites": [["Ba", "1a", 0, 0, 0], ["Ba", "2d", "1/3", "2/3", 0.3319], ["Mg", "1b", 0, 0, 0.5], ["Nb", "2d", "1/3", "2/3", 0.8208], ["O", "3e", 0.5, 0, 0], ["O", "6i", 0.1706, 0.8294, 0.6743]]}}, "values": {"volume_Å3_per_atom": 14.0, "density_g_per_cm3": 6.06, "formation_energy_eV_per_atom": -2.924, "band_gap_eV": 2.85, "least_direct_gap_eV": 3.02, "magnetic_order": "none"}, "measured": ["Measured at an unlisted temperature: a = 5.775 Å and c = 7.088 Å (Lufaso, Chemistry of Materials, 2004; COD 4000398). The relaxed volume is 2.5% larger. In the measured cell, the relaxed fractional coordinates put every atom within 0.02 Å of its measured place."], "notes_on_the_results": {"notes": ["Relaxed Ba₃MgNb₂O₉: space group P-3m1, 15 atoms in the primitive cell, 14.00 Å³ per atom, 6.06 g/cm³", "Neighbours: Ba1 has 12 O (6 at 2.90 and 6 at 2.91 Å) [BaO₁₂ cuboctahedron]. Ba2 has 12 O (9 at 2.91 and 3 at 2.94 Å) [BaO₁₂ cuboctahedron]. Mg has 6 O at 2.14 Å [MgO₆ octahedron]. Nb has 6 O (3 at 1.93 and 3 at 2.11 Å) [NbO₆ octahedron, angles 87 to 94°]. O1 has 2 Nb at 2.11 Å (180° apart) and 4 Ba at 2.91 Å. O2 has 1 Nb at 1.93 Å, 1 Mg at 2.14 Å and 4 Ba (1 at 2.90, 2 at 2.91 and 1 at 2.94 Å). The shortest Ba–Nb distance is 3.50 Å and Ba–Mg 3.57 Å.", "Formation energy: −2.924 eV per atom, from bcc Ba (space group Im-3m), hcp Mg (space group P6_3/mmc), bcc Nb (space group Im-3m) and O₂ molecules.", "Magnetism: no moments survive from a start with parallel spins.", "Band gap (PBE): 2.85 eV, indirect, from A to Γ. The least direct gap is 3.02 eV, at a point near k = (0, 0, 0.1). Here k is in the reciprocal axes of the conventional cell."]}, "run_times": {"this_calculation": ["PBE single point, 2 runs (15 atoms): 9 s (243 k-points) and 10 s (4×4×4 k-mesh, spin-polarised) on 4 vCPUs (Intel Xeon).", "PBE relaxation (15 atoms, 4×4×4 k-mesh, 6 steps): 12 s on 4 vCPUs (Intel Xeon).", "PBE single point with band energies, 3 runs (15 atoms, 4×4×4 k-mesh): from 9 s (bands at 7 k-points) to 10 s (bands at 39 k-points) on 4 vCPUs (Intel Xeon), summing to 28 s.", "Together these used 3.9 vCPU-minutes."]}}